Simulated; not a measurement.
{"formula": "La2Cu2O5", "space_group": "P-1", "property": "magnetic ground state among collinear orders", "method": {"name": "r²SCAN", "program": "dft", "known_error": "On insulators without a U in our tests, it told rightly whether a magnet has a net moment or is an antiferromagnet in 124 of 135, missed measured ordered moments by 0.4 μB on average, and gave an order to 9 of 22 that really have none. Its competing phases and elements may have used any of our builds. Put on one zero, their energies agreed within 0.13 meV per atom in nine of ten, but about one magnetic run in fifty ended in another state."}, "notes": ["The moments are spins alone, and a site's is that within a sphere whose radius is about 0.4 of its atom's shortest bond.", "A label such as Cu1 counts that element's sites, in the structure's order."], "caution": "Some of these results are doubtful; see the notes after them.", "structure": {"cell": {"a": 3.752, "b": 7.188, "c": 13.82, "alpha": 76.07, "beta": 83.03, "gamma": 74.9}, "sites": [["La", "2i", 0.2623, 0.3074, 0.2296], ["La", "2i", 0.3744, 0.2742, 0.9633], ["La", "2i", 0.4551, 0.7529, 0.3045], ["Cu", "2i", 0.0386, 0.6309, 0.5576], ["Cu", "2i", 0.0734, 0.986, 0.8613], ["Cu", "2i", 0.232, 0.9732, 0.5784], ["O", "1a", 0, 0, 0], ["O", "2i", 0.0715, 0.3449, 0.576], ["O", "2i", 0.1155, 0.6569, 0.1758], ["O", "2i", 0.1544, 0.9765, 0.7197], ["O", "2i", 0.2206, 0.6251, 0.9169], ["O", "2i", 0.2362, 0.0805, 0.4299], ["O", "2i", 0.3143, 0.5944, 0.6725], ["O", "2i", 0.4266, 0.0155, 0.1383]], "relaxed_in": "r²SCAN", "starting_structure": "a calculated one from the Alexandria database"}, "values": {"magnetic_order": "antiferromagnetic", "kind_of_order_is_decided_in_this_method": true, "net_moment_μB_per_formula_unit": 0.0, "site_moments_μB": {"Cu1": [0.59, -0.59], "Cu2": [0.47, -0.47], "Cu3": [0.56, -0.56], "O2": [0.19, -0.19], "O6": [0.15, -0.15], "O7": [0.06, -0.06]}, "list_of_orders": [{"order": "the ground state's order (spins opposed in all of the Cu3–Cu3 pairs at 2.80 Å, none of the Cu1–Cu3 pairs at 2.83 Å, none of the Cu1–Cu1 pairs at 2.83 Å, none of the Cu3–Cu3 pairs at 2.83 Å, all of the Cu2–Cu2 pairs at 3.75 Å, all of the Cu3–Cu3 pairs at 3.75 Å, all of the Cu2–Cu2 pairs at 3.85 Å and all of the Cu2–Cu3 pairs at 3.90 Å)", "energy_meV_per_magnetic_atom": -49}, {"order": "spins opposed in none of the Cu3–Cu3 pairs at 2.80 Å, none of the Cu1–Cu3 pairs at 2.83 Å, none of the Cu1–Cu1 pairs at 2.83 Å, all of the Cu3–Cu3 pairs at 2.83 Å, all of the Cu2–Cu2 pairs at 3.75 Å, all of the Cu3–Cu3 pairs at 3.75 Å, all of the Cu2–Cu2 pairs at 3.85 Å and all of the Cu2–Cu3 pairs at 3.90 Å", "energy_meV_per_magnetic_atom": -43}, {"order": "spins opposed in all of the Cu3–Cu3 pairs at 2.80 Å, none of the Cu1–Cu3 pairs at 2.83 Å, none of the Cu1–Cu1 pairs at 2.83 Å, none of the Cu3–Cu3 pairs at 2.83 Å, all of the Cu2–Cu2 pairs at 3.75 Å, all of the Cu3–Cu3 pairs at 3.75 Å, none of the Cu2–Cu2 pairs at 3.85 Å and all of the Cu2–Cu3 pairs at 3.90 Å", "energy_meV_per_magnetic_atom": -30}, {"order": "spins opposed in none of the Cu3–Cu3 pairs at 2.80 Å, none of the Cu1–Cu3 pairs at 2.83 Å, none of the Cu1–Cu1 pairs at 2.83 Å, none of the Cu3–Cu3 pairs at 2.83 Å, none of the Cu2–Cu2 pairs at 3.75 Å, none of the Cu3–Cu3 pairs at 3.75 Å, none of the Cu2–Cu2 pairs at 3.85 Å and all of the Cu2–Cu3 pairs at 3.90 Å", "energy_meV_per_magnetic_atom": 0}]}, "ground_state": {"method": "r²SCAN", "program": "dft", "energy_above_hull_meV_per_atom": 32}, "notes_on_the_results": {"notes": ["By their coarse meshes of k-points, the list's energies can be several meV off.", "Another structure of this formula, a measured one (COD 2005541) in space group Pbam, lies 17 meV per atom below the crystal.", "Spins are opposed in all of the Cu3–Cu3 pairs at 2.80 Å and in none of the Cu1–Cu3 pairs at 2.83 Å. The pairs that O bridges at over 140° are Cu–O–Cu at 3.75 to 3.90 Å (155 to 180°), all opposed.", "This is the lowest state found from 57 collinear starts. The list's distances and energies, per Cu, are from rougher runs with fewer k-points, on one structure close to the final one. With the two compared states relaxed and with the full k-points, this state lies 79 meV per Cu below parallel spins. The list leaves out further states, from −26 up. In the list, the state at 0 is a metal.", "Without a U, the gap in r²SCAN of a compound with moments on an open d shell can be several times too narrow."]}}